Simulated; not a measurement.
{"formula": "C10H8Br2CdCl2N2", "space_group": "P2_1/c", "property": "spin–orbit splittings at the band edges", "method": {"name": "r²SCAN with spin–orbit coupling", "program": "dft", "known_error": "In our tests on 11 semiconductors with no atom heavier than tellurium, r²SCAN's split-off energies were typically 5% under the measured ones (in Carrier and Wei, arXiv:cond-mat/0403409), while its gaps are usually too narrow, and its spin splittings have had only one test against measurement (Sakano et al., arXiv:1205.3005)."}, "notes": ["The bands, and so the gap, were made self-consistent with spin–orbit coupling, with no atom moved.", "The crystal has an inversion, which with time reversal keeps every level twofold, so no band's spins are split.", "Coordinates of k are in the reciprocal axes of the conventional cell.", "The remaining notes are on the crystal's structure and ground state.", "The gap in r²SCAN+rVV10 is typically 20 to 30% too narrow, by our tests."], "structure": {"cell": {"a": 3.867, "b": 14.541, "c": 11.764, "beta": 89.39}, "sites": [["N", "4e", 0.0118, 0.1604, 0.9532], ["H", "4e", -0.0017, 0.0808, 0.377], ["H", "4e", 0.2349, 0.6979, 0.2563], ["H", "4e", 0.2141, 0.636, 0.7017], ["H", "4e", 0.2411, 0.1971, 0.1045], ["Cd", "2a", 0, 0, 0], ["C", "4e", 0.0025, 0.1533, 0.398], ["C", "4e", 0.1251, 0.7189, 0.1761], ["C", "4e", 0.1153, 0.689, 0.646], ["C", "4e", 0.1363, 0.2227, 0.0255], ["C", "4e", 0.1358, 0.184, 0.5003], ["Br", "4e", 0.5033, 0.5306, 0.3358], ["Cl", "4e", 0.3006, 0.1074, 0.5983]], "relaxed_in": "r²SCAN+rVV10", "starting_structure": "a measured one from the Crystallography Open Database"}, "values": {"r²SCAN_gap_without_the_coupling_eV": 3.31, "r²SCAN_gap_with_the_coupling_eV": 3.28, "valence_top_at": "zone-boundary point k = (0, 0.5, 0.5)", "conduction_bottom_at": "zone-boundary point k = (0.5, 0, 0)", "valence_spin_splitting_meV": 0, "valence_spin_splitting_coefficient_α_eV_Å": 0, "conduction_spin_splitting_meV": 0, "conduction_spin_splitting_coefficient_α_eV_Å": 0}, "ground_state": {"method": "r²SCAN+rVV10", "program": "dft", "energy_above_hull_meV_per_atom": 297, "magnetic_order": "none"}, "notes_on_the_results": {"notes": ["Without the coupling, neither edge is a threefold level that lies clear of the other bands, so no split-off energy is given."]}, "run_times": {"this_property": ["r²SCAN single point, 2 runs (50 atoms): 9 s (20 k-points) and 18 s (64 k-points) on 16 vCPUs (AMD EPYC).", "r²SCAN single point with band energies, 2 runs (50 atoms, 20 k-points): 11 s (bands at 14 k-points) and 32 s (bands at 86 k-points) on 16 vCPUs (AMD EPYC).", "r²SCAN+SOC single point with band energies (50 atoms, 20 k-points, with a search for the band edges over many further k-points): 30 s on 16 vCPUs (AMD EPYC).", "Together these used 27 vCPU-minutes."]}}